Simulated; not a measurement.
{"formula": "Hf3Zr3FeTe2", "space_group": "P-62m", "property": "Bader charges", "method": {"name": "r²SCAN, with Bader's analysis of the density", "program": "our DFT code", "known_error": "In our tests on over 100 crystals, our DFT code's and VASP's mean charges of an element differed by 0.01 e in the median, and by about 0.3 e at most, in perchlorates, where our DFT code's match a calculation with all the electrons."}, "notes": ["A Bader charge is not an oxidation state: in a salt it's usually smaller, and in an alloy it also counts how the atoms share the space.", "Our own script averages the atoms' charges, and gives any maximum of the density on a bond between two like atoms of a non-metal or metalloid to those atoms.", "Electrons between the atoms, as in an electride, count as an atom's unless the density has a maximum there.", "The values leave out spin–orbit coupling.", "The remaining notes are on the crystal's structure and ground state.", "r²SCAN can give a metal moments that are too large, or that the real one lacks, and can choose the wrong order."], "caution": "The crystal's structure or ground state is in some doubt; see the notes after the results.", "values": {"mean_charges_e": {"Hf": 0.84, "Zr": 0.98, "Fe": -2.06, "Te": -1.7}, "mean_basin_volumes_Å3": {"Hf": 18.1, "Zr": 17.8, "Fe": 21.4, "Te": 29.5}}, "structure": {"cell": {"a": 7.713, "c": 3.654}, "sites": [["Hf", "3f", 0.2366, 0, 0], ["Zr", "3g", 0.5938, 0, 0.5], ["Fe", "1b", 0, 0, 0.5], ["Te", "2c", "1/3", "2/3", 0]], "relaxed_in": "r²SCAN", "starting_structure": "a calculated one from the Open Quantum Materials Database"}, "ground_state": {"method": "r²SCAN", "program": "our DFT code", "energy_above_hull_meV_per_atom": 5, "magnetic_order": "ferromagnetic", "kind_of_order_is_decided_in_this_method": false}, "notes_on_the_results": {"notes": ["The remaining notes are on the crystal's structure and ground state.", "The magnetic order is undecided, since an order that lay near or below parallel spins in rougher runs has no final run on this structure.", "A distortion to a lower symmetry shifts atoms by up to 0.06 Å, which is averaged out in the structure that is given."]}, "run_times": {"this_property": ["Our DFT code, r²SCAN single point with Bader charges (36 atoms, 168 k-points, spin-polarised): 42 min on 16 vCPUs (AMD EPYC)."]}}